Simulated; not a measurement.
{"formula": "Rb4YPu3O12", "space_group": "I4/mmm", "property": "band gap", "method": {"name": "HSE06, without phonons or spin–orbit coupling", "program": "dft", "known_error": "We have no test on such magnets, and in our tests on four magnetic dioxides of actinides HSE06 missed the measured gap by 0.3 eV on average."}, "notes": ["Whether the gap is direct is left open, since the calculated cell is nearly 4 copies of a smaller one, whose bands it folds together.", "HSE06 with spin–orbit coupling isn't set up here for magnets.", "Spin–orbit coupling, which is left out, splits a partly filled f shell, and may change this gap markedly.", "The remaining notes are on the crystal's structure and ground state.", "A partly filled 5f shell has several states in r²SCAN, and a calculation can end in one that is up to 0.1 eV per atom above the lowest, with another gap and another ranking of the magnetic orders. An order of the 5f electrons can distort a crystal far more here than it really does: in our tests it strained a cubic one by 3.5%.", "r²SCAN puts the filled 5f levels of plutonium too high and the empty ones too low, so the real gap may be much wider than r²SCAN's, as it was by 1.5 to 2 eV in our tests of three dioxides.", "The ground state's two gaps alone don't show whether spin–orbit coupling has inverted the bands.", "r²SCAN can choose the wrong magnetic order, or give one to a crystal that really has none."], "caution": "The crystal's structure or ground state is in some doubt; see the notes after the results.", "structure": {"cell": {"a": 8.605, "c": 8.596}, "sites": [["Rb", "8f", 0.25, 0.25, 0.25], ["Y", "2a", 0, 0, 0], ["Pu", "2b", 0, 0, 0.5], ["Pu", "4c", 0, 0.5, 0], ["O", "4d", 0, 0.5, 0.25], ["O", "4e", 0, 0, 0.2634], ["O", "8i", 0.268, 0, 0], ["O", "8j", 0.2676, 0.5, 0]], "relaxed_in": "r²SCAN", "starting_structure": "a calculated one from the Alexandria database"}, "values": {"band_gap_eV": 2.07, "gap_type": null, "least_direct_gap_eV": null, "band_gap_with_spin_orbit_eV": null}, "ground_state": {"method": "r²SCAN", "program": "dft", "energy_above_hull_meV_per_atom": 38, "band_gap_eV": 0.67, "band_gap_with_spin_orbit_eV": 0.22, "magnetic_order": "ferrimagnetic"}, "notes_on_the_results": {"notes": ["The remaining notes are on the crystal's structure and ground state.", "The crystal's relaxation began in space group Im-3m with 20 atoms in the primitive cell, and didn't keep that symmetry.", "The ground state's moments on plutonium are the spins alone, without the orbital moments that spin–orbit coupling brings. The real moments on plutonium, and their order, may be quite different, or they may vanish."]}, "run_times": {"this_property": ["HSE06 single point with band energies, 2 runs (20 atoms, 3×3×3 k-mesh, bands at 5 k-points, spin-polarised): 4.5 to 6.0 min each on 16 vCPUs (Intel Xeon).", "PBEsol+U single point, 2 runs (20 atoms, 2×2×2 k-mesh, spin-polarised): 15 to 31 s each on 4 vCPUs (Intel Xeon).", "PBEsol+U search for the lowest filling of the orbitals (20 atoms, 2×2×2 k-mesh, spin-polarised, light settings): 2.5 min on 4 vCPUs (Intel Xeon).", "Together these used 3.0 vCPU-hours."]}}